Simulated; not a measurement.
{"material": "TiAl(101) on Pb-ended PbTiO₃(100) (tetragonal perovskite structure)", "family": "metal films on ceramics with which they would react", "design": {"metal": "TiAl(101)", "substrate": "PbTiO3(100):Pb"}, "interface": "TiAl(101) on Pb-ended PbTiO₃(100) (tetragonal perovskite structure)", "metal_structure": "L1₀", "model": "A clean film on a clean face, at 0 K. It is strained to a common cell with at least six of its atoms to a layer, and never to a smaller one or a multiple of that, even where the two lattices match, so it usually meets the face at many different sites. The work of adhesion is the work to part them, or twice the metal's surface energy if that is less. The contact angle follows from it by the Young–Dupré equation.", "method": "r²SCAN+rVV10 with PAW at 450 eV, in the DFT code. The learned potential PET-MAD searched for the face's reconstruction and the film's placing, and DFT relaxed the lowest that it found, with the ceramic's lower half held and the film's outer layers rigid. There is no dipole correction. Each material's crystal and surface energy, and an insulator's band edges, were calculated once beforehand, and aren't among this design's timed runs.", "check_against_measurements": {"summary": "This method failed its check. On 45 pairs that would react, changes in the work of adhesion were 1.3 J/m² from those of liquid drops, mostly read at second hand, where 0.45 was allowed and predicting none gives 0.94. Under half of the large changes had the right sign. The drops' works were divided by 0.78, for temperature. A real drop lies on the products of its reaction, while this film lies on the unreacted crystal. The angle was not scored, and the height and any barrier are unchecked.", "properties": {}}, "warnings": ["This face's ending names its highest atoms, or an ionic crystal's highest cation, which needn't make up its whole outer plane.", "A barrier below about 1 eV may be no barrier at all, since r²SCAN's Fermi level stops near its own conduction edge, which lies up to 0.8 eV below HSE06's.", "There is no Hubbard U, and no spin unless the metal is a magnet, so electrons that pass to the oxide's cations are poorly described.", "There is no spin–orbit coupling, which weakens the bonds of metallic bismuth, and lowers the conduction edge of a compound of lead or bismuth.", "The film is perfectly ordered, and none of its elements is let gather at a face. Its contact angle is only formal."], "work_of_adhesion_J_per_m2": 1.04, "work_to_part_J_per_m2": 1.04, "work_to_part_before_sides_relax_J_per_m2": 2.41, "work_to_part_by_PET_MAD_J_per_m2": 0.58, "given_back_as_sides_relax_J_per_m2": {"film": 0.46, "ceramic": 0.9}, "contact_angle_degrees": 119, "metal_surface_energy_J_per_m2": 2.05, "ceramic_surface_energy_mean_of_both_faces_J_per_m2": 1.07, "first_layer_above_highest_ceramic_atom_angstrom": 2.45, "first_layer_to_nearest_ceramic_atom": {"Al–Ti": {"least_angstrom": 4.79, "mean_angstrom": 5.12, "film_atoms": 6, "film_atoms_near_the_least": 4, "near_means_within_angstrom": 0.35}, "Al–O": {"least_angstrom": 3.17, "mean_angstrom": 3.36, "film_atoms": 6, "film_atoms_near_the_least": 4, "near_means_within_angstrom": 0.35}, "Al–Pb": {"least_angstrom": 3.11, "mean_angstrom": 3.33, "film_atoms": 6, "film_atoms_near_the_least": 5, "near_means_within_angstrom": 0.35}, "Ti–Ti": {"least_angstrom": 3.99, "mean_angstrom": 4.88, "film_atoms": 6, "film_atoms_near_the_least": 2, "near_means_within_angstrom": 0.35}, "Ti–O": {"least_angstrom": 1.8, "mean_angstrom": 2.98, "film_atoms": 6, "film_atoms_near_the_least": 2, "near_means_within_angstrom": 0.35}, "Ti–Pb": {"least_angstrom": 3.02, "mean_angstrom": 3.23, "film_atoms": 6, "film_atoms_near_the_least": 4, "near_means_within_angstrom": 0.35}}, "in_the_top_angstrom_of_a_cell_of_the_bare_face": "1 Pb and 1 O", "area_angstrom2": 81.7, "film_principal_strains": [0.0309, -0.0464], "angle_as_laid_between_film_shortest_in_plane_bond_and_face_shortest_repeat_degrees": 15.2, "k_mesh": [5, 2, 1], "electron_barrier_with_HSE06_edges_eV": 0.98, "ceramic_HSE06_gap_on_its_mesh_eV": 2.93, "barrier_range_over_the_middle_atoms_eV": 0.39, "barrier_definition": "The bulk's HSE06 conduction edge, lined up on the electrostatic potential at the slab's middle atoms, less the slab's r²SCAN+rVV10 Fermi level. The range is the span of those atoms' line-ups. That span is between single sites of a thin, relaxed slab, and isn't the mean's error. In 173 test designs the innermost atoms alone moved the mean by at most about 0.25 eV.", "bulk_HSE06_and_r2SCAN_edges_seconds_on_16_CPUs": 9, "crystals": ["PbTiO₃ is indexed in P4mm, with a = 3.874 Å, c = 4.215 Å, as DFT relaxed it. It started from the Crystallography Open Database's entry 2107521, which PET-MAD relaxed first.", "TiAl is indexed in P4/mmm, with a = 2.806 Å, c = 4.057 Å, as DFT relaxed it. It started from the Materials Project's entry mp-1953, which PET-MAD relaxed first."], "structure_relaxed_by_PET_MAD": {"cell_angstrom": [[3.874, 4.215, 0.0], [-11.623, 8.43, 0.0], [0.0, 0.0, 30.7]], "elements": ["Ti", "Ti", "Ti", "Ti", "Ti", "O", "O", "O", "O", "O", "O", "O", "O", "O", "O", "Pb", "Pb", "Pb", "Pb", "Pb", "O", "O", "O", "O", "O", "Ti", "Ti", "Ti", "Ti", "Ti", "O", "O", "O", "O", "O", "O", "O", "O", "O", "O", "Pb", "Pb", "Pb", "Pb", "Pb", "O", "O", "O", "O", "O", "Ti", "Ti", "Ti", "Ti", "Ti", "O", "O", "O", "O", "O", "O", "O", "O", "O", "O", "Pb", "Pb", "Pb", "Pb", "Pb", "O", "O", "O", "O", "O", "Ti", "Ti", "Ti", "Ti", "Ti", "Ti", "Al", "Al", "Al", "Al", "Al", "Al", "Ti", "Ti", "Ti", "Ti", "Ti", "Ti", "Al", "Al", "Al", "Al", "Al", "Al", "Ti", "Ti", "Ti", "Ti", "Ti", "Ti", "Al", "Al", "Al", "Al", "Al", "Al", "Ti", "Ti", "Ti", "Ti", "Ti", "Ti", "Al", "Al", "Al", "Al", "Al", "Al"], "positions_angstrom": [[-5.812, 10.372, 5.698], [-1.937, 6.157, 5.698], [-5.812, 6.157, 5.698], [-9.686, 10.372, 5.698], [-1.937, 1.942, 5.698], [-9.686, 7.908, 5.649], [-1.938, 7.908, 5.649], [-5.812, 7.908, 5.649], [1.937, 3.693, 5.649], [-1.938, 3.693, 5.649], [-7.749, 10.052, 5.5], [-3.875, 5.837, 5.5], [-7.749, 5.837, 5.5], [-0.0, 1.622, 5.5], [-0.0, 5.837, 5.5], [-7.749, 8.373, 7.38], [-3.874, 4.158, 7.38], [-3.874, 8.373, 7.38], [-7.749, 12.588, 7.38], [0.0, 4.158, 7.38], [-5.812, 10.064, 7.504], [-1.938, 5.849, 7.504], [-5.812, 5.849, 7.504], [-9.686, 10.064, 7.504], [-1.938, 1.634, 7.504], [-5.812, 10.396, 9.474], [-1.937, 6.181, 9.474], [-5.812, 6.181, 9.474], [-9.686, 10.396, 9.474], [-1.937, 1.966, 9.474], [-9.686, 7.945, 9.474], [-1.937, 7.945, 9.474], [-5.812, 7.945, 9.474], [1.937, 3.73, 9.474], [-1.937, 3.73, 9.474], [-7.749, 10.036, 9.474], [-3.874, 5.821, 9.474], [-7.749, 5.821, 9.474], [0.0, 1.606, 9.474], [0.0, 5.821, 9.474], [-7.657, 8.418, 11.386], [-3.878, 4.276, 11.388], [-3.839, 8.468, 11.376], [0.012, -0.05, 11.315], [-0.047, 4.251, 11.388], [-5.902, 10.06, 11.393], [-1.869, 5.795, 11.408], [-5.802, 5.805, 11.36], [-9.737, 10.071, 11.458], [-1.899, 1.612, 11.454], [-5.767, 10.376, 13.384], [-1.914, 6.262, 13.387], [-5.765, 6.254, 13.315], [-9.735, 10.231, 13.334], [-1.907, 1.931, 13.343], [-9.756, 7.965, 13.422], [-1.903, 8.025, 13.328], [-5.81, 8.032, 13.235], [1.823, 3.576, 13.574], [-1.815, 3.677, 13.418], [-7.84, 10.008, 13.519], [-3.844, 5.901, 13.264], [-7.741, 5.895, 13.236], [-0.045, 1.425, 13.495], [0.075, 5.856, 13.448], [-7.53, 8.374, 15.406], [-3.891, 4.476, 15.372], [-3.76, 8.633, 15.296], [-0.049, -0.338, 15.168], [-0.132, 4.27, 15.296], [-5.714, 9.938, 15.197], [-1.971, 5.844, 15.209], [-5.843, 5.922, 15.155], [-9.956, 9.781, 15.763], [-1.719, 1.712, 15.701], [-9.142, 14.497, 17.48], [-6.28, 13.939, 17.551], [-11.643, 15.224, 18.294], [-14.231, 15.911, 18.293], [-16.755, 16.634, 18.344], [-15.426, 21.576, 18.42], [-8.32, 11.768, 18.25], [-17.391, 19.503, 18.198], [-10.958, 12.398, 18.273], [-9.708, 17.291, 18.244], [-12.278, 18.032, 18.294], [-14.837, 18.75, 18.218], [-9.914, 11.078, 20.529], [-18.975, 18.847, 20.618], [-8.636, 15.985, 20.505], [-11.228, 16.699, 20.607], [-13.811, 17.431, 20.586], [-16.394, 18.18, 20.58], [-7.991, 13.232, 20.463], [-17.053, 20.966, 20.528], [-10.56, 13.897, 20.5], [-13.157, 14.6, 20.552], [-15.734, 15.331, 20.589], [-14.442, 20.253, 20.596], [-9.527, 12.666, 22.892], [-18.567, 20.393, 22.892], [-12.11, 13.368, 22.892], [-10.819, 18.286, 22.892], [-13.402, 18.988, 22.892], [-15.984, 19.691, 22.892], [-7.59, 14.773, 22.892], [-16.63, 22.5, 22.892], [-10.173, 15.476, 22.892], [-12.756, 16.178, 22.892], [-15.339, 16.88, 22.892], [-17.922, 17.583, 22.892], [-9.109, 14.257, 25.2], [-6.526, 13.554, 25.2], [-11.692, 14.959, 25.2], [-14.275, 15.662, 25.2], [-16.858, 16.364, 25.2], [-15.567, 21.282, 25.2], [-8.464, 11.447, 25.2], [-17.504, 19.174, 25.2], [-11.046, 12.149, 25.2], [-9.755, 17.067, 25.2], [-12.338, 17.769, 25.2], [-14.921, 18.472, 25.2]]}, "structure_relaxed_by_DFT": {"cell_angstrom": [[3.874, 4.215, 0.0], [-11.623, 8.43, 0.0], [0.0, 0.0, 30.7]], "elements": ["Ti", "Ti", "Ti", "Ti", "Ti", "O", "O", "O", "O", "O", "O", "O", "O", "O", "O", "Pb", "Pb", "Pb", "Pb", "Pb", "O", "O", "O", "O", "O", "Ti", "Ti", "Ti", "Ti", "Ti", "O", "O", "O", "O", "O", "O", "O", "O", "O", "O", "Pb", "Pb", "Pb", "Pb", "Pb", "O", "O", "O", "O", "O", "Ti", "Ti", "Ti", "Ti", "Ti", "O", "O", "O", "O", "O", "O", "O", "O", "O", "O", "Pb", "Pb", "Pb", "Pb", "Pb", "O", "O", "O", "O", "O", "Ti", "Ti", "Ti", "Ti", "Ti", "Ti", "Al", "Al", "Al", "Al", "Al", "Al", "Ti", "Ti", "Ti", "Ti", "Ti", "Ti", "Al", "Al", "Al", "Al", "Al", "Al", "Ti", "Ti", "Ti", "Ti", "Ti", "Ti", "Al", "Al", "Al", "Al", "Al", "Al", "Ti", "Ti", "Ti", "Ti", "Ti", "Ti", "Al", "Al", "Al", "Al", "Al", "Al"], "positions_angstrom": [[-5.812, 10.372, 5.698], [-1.937, 6.157, 5.698], [-5.812, 6.157, 5.698], [-9.686, 10.372, 5.698], [-1.937, 1.942, 5.698], [-9.686, 7.908, 5.649], [-1.938, 7.908, 5.649], [-5.812, 7.908, 5.649], [1.937, 3.693, 5.649], [-1.938, 3.693, 5.649], [-7.749, 10.052, 5.5], [-3.875, 5.837, 5.5], [-7.749, 5.837, 5.5], [-0.0, 1.622, 5.5], [-0.0, 5.837, 5.5], [-7.749, 8.373, 7.38], [-3.874, 4.158, 7.38], [-3.874, 8.373, 7.38], [-7.749, 12.588, 7.38], [0.0, 4.158, 7.38], [-5.812, 10.064, 7.504], [-1.938, 5.849, 7.504], [-5.812, 5.849, 7.504], [-9.686, 10.064, 7.504], [-1.938, 1.634, 7.504], [-5.812, 10.396, 9.474], [-1.937, 6.181, 9.474], [-5.812, 6.181, 9.474], [-9.686, 10.396, 9.474], [-1.937, 1.966, 9.474], [-9.686, 7.945, 9.474], [-1.937, 7.945, 9.474], [-5.812, 7.945, 9.474], [1.937, 3.73, 9.474], [-1.937, 3.73, 9.474], [-7.749, 10.036, 9.474], [-3.874, 5.821, 9.474], [-7.749, 5.821, 9.474], [0.0, 1.606, 9.474], [0.0, 5.821, 9.474], [-7.692, 8.422, 11.405], [-3.874, 4.258, 11.383], [-3.845, 8.444, 11.367], [0.028, -0.046, 11.336], [-0.012, 4.24, 11.384], [-5.911, 10.068, 11.366], [-1.882, 5.816, 11.39], [-5.765, 5.802, 11.331], [-9.73, 10.053, 11.452], [-1.911, 1.599, 11.426], [-5.7, 10.351, 13.339], [-1.924, 6.286, 13.346], [-5.784, 6.247, 13.277], [-9.702, 10.212, 13.38], [-1.903, 1.932, 13.348], [-9.744, 7.951, 13.42], [-1.891, 8.052, 13.298], [-5.827, 8.036, 13.18], [1.813, 3.575, 13.546], [-1.808, 3.682, 13.368], [-7.818, 10.042, 13.498], [-3.854, 5.898, 13.264], [-7.727, 5.956, 13.081], [-0.054, 1.407, 13.421], [0.063, 5.856, 13.388], [-7.296, 8.258, 15.428], [-3.856, 4.443, 15.305], [-3.683, 8.573, 15.484], [-0.013, -0.393, 15.051], [-0.121, 4.271, 15.19], [-5.574, 9.882, 15.149], [-1.96, 5.83, 15.156], [-5.954, 6.014, 15.132], [-9.972, 9.9, 15.616], [-1.799, 1.767, 15.533], [-9.189, 14.538, 17.315], [-6.402, 13.99, 17.388], [-11.64, 15.34, 18.205], [-14.255, 16.022, 18.247], [-16.835, 16.683, 18.286], [-15.561, 21.593, 18.32], [-8.411, 11.782, 18.185], [-17.498, 19.482, 18.077], [-10.995, 12.494, 18.204], [-9.728, 17.418, 18.157], [-12.312, 18.117, 18.2], [-14.901, 18.814, 18.174], [-9.988, 11.136, 20.47], [-19.051, 18.904, 20.559], [-8.686, 16.059, 20.437], [-11.257, 16.79, 20.539], [-13.846, 17.535, 20.518], [-16.448, 18.265, 20.501], [-8.062, 13.284, 20.374], [-17.128, 21.021, 20.451], [-10.615, 13.978, 20.434], [-13.193, 14.693, 20.473], [-15.776, 15.418, 20.516], [-14.5, 20.334, 20.522], [-9.575, 12.758, 22.81], [-18.616, 20.486, 22.81], [-12.158, 13.461, 22.81], [-10.867, 18.378, 22.81], [-13.45, 19.081, 22.81], [-16.033, 19.783, 22.81], [-7.638, 14.866, 22.81], [-16.678, 22.593, 22.81], [-10.221, 15.568, 22.81], [-12.804, 16.271, 22.81], [-15.387, 16.973, 22.81], [-17.97, 17.676, 22.81], [-9.157, 14.35, 25.118], [-6.574, 13.647, 25.118], [-11.74, 15.052, 25.118], [-14.323, 15.755, 25.118], [-16.906, 16.457, 25.118], [-15.615, 21.375, 25.118], [-8.512, 11.54, 25.118], [-17.552, 19.267, 25.118], [-11.095, 12.242, 25.118], [-9.803, 17.16, 25.118], [-12.386, 17.862, 25.118], [-14.969, 18.565, 25.118]]}, "notes_on_the_results": {"warnings": ["The ceramic's top, from which the height is taken, is at its highest O, and 0.40 Å above the bare face's. Of the atoms in its outer 1 Å, 2 of 5 O have risen by 0.31 to 0.40 Å, 3 of 5 Pb have risen by 0.11 to 0.28 Å and 1 of 5 Pb has sunk by 0.15 Å. The rest have kept their heights within 0.1 Å.", "By PET-MAD's energies of known phases, these two would react, by 0.49 eV an atom. This is their contact before any new phase has grown."]}, "run_times": ["search of a film's placings with PET-MAD (123 atoms): 143 s on 16 vCPUs (Intel Xeon).", "r²SCAN+rVV10 relaxation of a slab, 5 runs (48 to 123 atoms): 53 to 1,200 s each on 16 vCPUs (AMD EPYC, Intel Xeon).", "r²SCAN+rVV10 levels of a slab (123 atoms): 123 s on 16 vCPUs (Intel Xeon)."]}